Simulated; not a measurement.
{"formula": "Cm(H2PO2)3·H2O", "space_group": "P-1", "property": "relaxed structure and formation energy", "method": {"name": "r²SCAN+rVV10", "program": "dft", "known_error": "On compounds of Pa to Cm in our tests, with or without rVV10, it missed over 50 measured formation enthalpies by 0.07 to 0.08 eV per atom and 147 volumes by 2.2% on average."}, "notes": ["DFT took every step of the relaxation. No distortion of lower symmetry was looked for, except any that an order of spins or orbitals brings, so the crystal may be unstable against one.", "The values with spin–orbit coupling rest on a further run, with no atom moved and the spins started along c. All the others leave it out. With Pa to Cm we haven't tested the coupling's effect on the formation energy against measurement, and it can differ much between functionals and between programs.", "The hull is built from a list of measured and predicted phases of these elements, in the same method. Most of those were relaxed by a learned potential and then loosely by DFT, which in a few left the potential's cell as it was.", "In our tests the cohesive energies of Th to Cm missed by up to 1 eV per atom.", "The density takes Cm's mass number as 247.", "The formation energy leaves out zero-point energy, which matters with so much hydrogen.", "A label such as H1 counts that element's sites, in the structure's order.", "Our list of phases has no other structure of this formula, so none was compared.", "Nearly all the compounds of Cm from which the hull is built are copies of like elements' compounds, so a missing competing phase is likelier than usual.", "Curium has no stable isotope, so this crystal is radioactive.", "The gap in r²SCAN+rVV10 is typically 20 to 30% too narrow, by our tests.", "With spin–orbit coupling a gap in r²SCAN+rVV10 is usually too narrow, so it needn't be nearer the real one than the gap without.", "r²SCAN+rVV10 can choose the wrong magnetic order, or give one to a crystal that really has none."], "caution": "Some of these results are doubtful; see the notes after them.", "structure": {"cell": {"a": 7.025, "b": 7.883, "c": 8.62, "alpha": 110.35, "beta": 97.73, "gamma": 106.05}, "sites": [["Cm", "2i", 0.1501, 0.3145, 0.3741], ["H", "2i", 0.0582, 0.3575, 0.8849], ["H", "2i", 0.1694, 0.9934, 0.5435], ["H", "2i", 0.1882, 0.7868, 0.4647], ["H", "2i", 0.2326, 0.1714, 0.9196], ["H", "2i", 0.357, 0.6603, 0.9233], ["H", "2i", 0.3762, 0.8927, 0.8309], ["H", "2i", 0.4564, 0.8608, 0.2568], ["H", "2i", 0.4519, 0.5628, 0.1232], ["P", "2i", 0.0346, 0.1852, 0.9095], ["P", "2i", 0.3566, 0.697, 0.7745], ["P", "2i", 0.468, 0.6987, 0.2872], ["O", "2i", -0.0137, 0.2123, 0.0805], ["O", "2i", 0.1158, 0.9803, 0.2467], ["O", "2i", 0.1351, 0.8679, 0.5503], ["O", "2i", 0.1512, 0.5715, 0.6454], ["O", "2i", 0.2804, 0.6235, 0.3453], ["O", "2i", 0.3223, 0.2466, 0.599], ["O", "2i", 0.4608, 0.3335, 0.2891]], "relaxed_in": "r²SCAN+rVV10", "before_relaxation": {"source": "a guess, made by putting other elements into another crystal's structure, with its cell estimated from like compounds, by learned potentials and a fit to DFT's volumes", "space_group": "P-1", "cell": {"a": 7.234, "b": 8.075, "c": 9.038, "alpha": 110.76, "beta": 97.58, "gamma": 104.93}, "sites": [["Cm", "2i", 0.1542, 0.3127, 0.3679], ["H", "2i", 0.0362, 0.346, 0.8781], ["H", "2i", 0.1673, 0.9898, 0.5474], ["H", "2i", 0.181, 0.7849, 0.4724], ["H", "2i", 0.2236, 0.1799, 0.9167], ["H", "2i", 0.3488, 0.6454, 0.9044], ["H", "2i", 0.3673, 0.8754, 0.8228], ["H", "2i", 0.4522, 0.8812, 0.2956], ["H", "2i", 0.4611, 0.6, 0.1511], ["P", "2i", 0.0309, 0.189, 0.9144], ["P", "2i", 0.3518, 0.6852, 0.7649], ["P", "2i", 0.4689, 0.7178, 0.3119], ["O", "2i", 0.0008, 0.2317, 0.0844], ["O", "2i", 0.1133, 0.9827, 0.2251], ["O", "2i", 0.1213, 0.8652, 0.5472], ["O", "2i", 0.1561, 0.5688, 0.6398], ["O", "2i", 0.287, 0.6317, 0.3593], ["O", "2i", 0.3299, 0.2336, 0.5801], ["O", "2i", 0.4666, 0.3405, 0.2919]]}}, "values": {"formation_energy_eV_per_atom": -1.493, "energy_above_hull_meV_per_atom": 49, "cohesive_energy_eV_per_atom": 4.3, "band_gap_eV": 4.7, "gap_is_direct": false, "least_direct_gap_eV": 5.11, "density_g_per_cm3": 3.67, "volume_Å3_per_atom": 10.94, "magnetic_order": "ferromagnetic", "kind_of_order_is_decided_in_this_method": false, "net_moment_μB_per_formula_unit": 7.0, "formation_energy_with_spin_orbit_eV_per_atom": -1.487, "band_gap_with_spin_orbit_eV": 3.86, "dimensions_of_bonding": 2, "is_polar": false, "nearest_neighbours_Å": {"H–O": 0.98, "H–P": 1.41, "P–O": 1.51, "Cm–O": 2.38}, "neighbours": {"Cm": "8 O at 2.38 to 2.53 Å", "H1, H4, H5, H6, H7 and H8": "1 P at 1.41 to 1.42 Å", "H2": "1 O at 0.98 Å, facing 1 O at 1.84 Å (O–H···O 157°)", "H3": "1 O at 0.99 Å, facing 1 O at 1.69 Å (O–H···O 168°)", "P1, P2 and P3": "2 H at 1.41 to 1.42 Å and 2 O at 1.51 to 1.52 Å (O–P–O 114 to 119°)", "O1, O2, O5, O6 and O7": "1 P at 1.51 Å and 1 Cm at 2.38 to 2.47 Å", "O3": "2 H at 0.98 and 0.99 Å (108° apart) and 1 Cm at 2.43 Å", "O4": "1 P at 1.52 Å and 2 Cm at 2.50 and 2.53 Å"}, "lowest_mixture_of_other_formulas": [{"formula": "(H3PO4)2·H2O", "space_group": "P2_1/c", "share_of_atoms": 0.333, "formation_energy_eV_per_atom": -1.559, "structure_is_from": "the Materials Project"}, {"formula": "CmPO4", "space_group": "P2_1/c", "share_of_atoms": 0.316, "formation_energy_eV_per_atom": -3.213, "structure_is_by_analogy": true}, {"formula": "PH3", "space_group": "Pnma", "share_of_atoms": 0.281, "formation_energy_eV_per_atom": -0.027, "structure_is_from": "our own calculations"}, {"formula": "H2", "space_group": "I4/mmm", "share_of_atoms": 0.07, "formation_energy_eV_per_atom": -0.004, "structure_is_from": "the Materials Project"}], "energy_above_that_mixture_meV_per_atom": 49}, "notes_on_the_results": {"notes": ["The lowest orders that were compared lie within 1 meV per magnetic atom of each other, so in this method the crystal would order only below about 10 K, if at all, unless other pairs of spins couple more strongly.", "Through its 8 O, Cm shares an edge with 1 Cm. That count leaves out P.", "The strongest bonds, judged by their lengths, form layers, and the shortest contact between those is H–O at 1.84 Å. Between atoms other than H it is O–O at 2.76 Å.", "The formation energy is relative to antiferromagnetic distorted double hcp Cm, H₂ molecules, black P (measured enthalpies usually start from red P or else from white P, which lies higher) and O₂ molecules.", "The relaxed crystal is itself among the listed phases, one built by analogy with a form of CeH₈P₃O₇.", "The magnetic order is undecided, since the lowest states are too close to rank with confidence.", "The gap depends on the order: in r²SCAN+rVV10 and on the same k-points, another state, with opposed spins and no net moment, has a gap that is 0.12 eV wider.", "The band gap runs from the top of the valence bands at the zone-boundary point k = (0, 0, 0.5) in the majority spin to the bottom of the conduction bands at Γ in the other. The least direct gap within one spin lies at Γ. Here k is in the reciprocal axes of the conventional cell."]}, "run_times": {"relaxation_and_ground_state": ["r²SCAN+rVV10 single point, 23 runs (spin-polarised): from 30 s (38 atoms, 36 k-points, light settings) to 61 s (76 atoms, 18 k-points, light settings) on 16 vCPUs (Intel Xeon), summing to 16 min.", "r²SCAN+rVV10 relaxation, 3 runs (38 atoms, spin-polarised): from 2.2 min (120 k-points, 2 steps) to 8.9 min (36 k-points, 18 steps) on 16 vCPUs (Intel Xeon), summing to 18 min.", "r²SCAN+rVV10 single point with band energies, 4 runs (38 atoms, spin-polarised): from 52 s (18 k-points, bands at 18 k-points) to 4.2 min (120 k-points, bands at 105 k-points) on 16 vCPUs (Intel Xeon), summing to 8.9 min.", "r²SCAN+rVV10+SOC single point with band energies, 2 runs (38 atoms, 18 k-points): 4.1 min (bands at 18 k-points) and 36 min (with a search for the band edges over many further k-points) on 16 vCPUs (Intel Xeon).", "Together these used 22 vCPU-hours."]}}